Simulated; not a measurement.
{"material": "amorphous La₀.₈Be₀.₂O₁.₀₂N₀.₂₅ on monolayer WS₂", "family": "amorphous insulators on monolayer channels", "design": {"channel": "WS2", "host": "La", "guest": "Be", "share": 0.2, "nitrogen": 0.2}, "what": "one periodic stack of amorphous La₀.₈Be₀.₂O₁.₀₂N₀.₂₅ and monolayer WS₂, with two interfaces", "formula": "Be10La39W12H8N13O53S24", "method": "A stack is periodic, with one perfect trigonal prismatic sheet of 12 formula units between the two faces of a film of the insulator. The film was melted and quenched alone by the learned potential PET-MAD, with every mass set to 25 u, and four hydrogens on each face, which extra anions balance (two H₂O in an oxide). Restraints kept it within 21 Å, the anions apart, and each hydrogen on an anion near its face. That potential, with D3's dispersion, laid the sheet on the film and set the stack's height. Then r²SCAN+rVV10 relaxed its atoms for up to about eight steps at Γ, and r²SCAN at one other k-point lined up the sheet and the film's middle by the potentials at their atoms. The insulator's edges are medians over 6 cells of the glass alone, which PET-MAD quenched and r²SCAN relaxed. They are from PBE0 with 1/ε∞ of exact exchange, in one snapshot of PET-MAD's zero-point and 300 K vibrations. The sheet is cut from the 2H crystal, as r²SCAN+rVV10 relaxes that. Its edges are the free sheet's in HSE06, each moved as spin–orbit coupling moves r²SCAN's. The code is our DFT code, but for the crystal, the spin–orbit shifts and the glass's ε∞, which are VASP's.", "check_against_measurements": {"summary": "This method failed its check, against 20 barriers for holes by photoemission on MoS₂ and WS₂ of one or more layers. A change of insulator was 1.31 eV off (root mean square), where 0.5 was allowed and predicting no change gives 1.28. The values were 1.0 eV off, and the worst, one each of TiO₂ and ZnO, 2.5 eV. Three changes of channel on silica were 0.95 eV off, against 0.57. Six conduction edges by internal photoemission were from 0.4 eV too low to 1.4 eV too high. These figures are from before hydrogen was tethered to the anions in the melt. The channel's gap, which the barrier for electrons subtracts, is unchecked, as are the density, the permittivity and the bonds.", "properties": {}}, "caveats": ["The barriers rest on the dipoles of the film's faces, which the potential and the assumed amount of hydrogen set, and the standard errors leave that out. The potential feels no long-range field, and nothing keeps a film unpolarised. So a stack's barriers are for the film's middle, between faces whose own can differ by 2 eV. An insulator that is grown on a sheet may meet it quite differently, and its screening of the sheet's gap isn't included.", "A stack has a gap if r²SCAN gives it over 0.3 eV at its one k-point. The others are averaged in, and the mean is unsound if they are the majority.", "By our own rule, a cell is partly crystallised if its cations' strongest Bragg peak is over half a perfect crystal's. Glassy ones have 0.15 to 0.4 of it, and some lie between.", "The hybrid's gaps of these glasses can miss those of real films by about 2 eV either way. Silica's is 9.9 eV against a measured 8.9 (Afanas'ev and Stesmans, 2000).", "The quick quench leaves defects in some films, such as molecules of water, or silicon with under four anions."], "this_stack": {"electron_barrier_ev": null, "hole_barrier_ev": null, "r2scan_gap_at_one_k_point_ev": 0.038}, "mean_of_all_stacks": {"electron_barrier_ev": null, "hole_barrier_ev": null, "percent_with_a_gap": 6.25}, "partly_crystallised": false, "strongest_bragg_peak_of_the_cations": 0.278, "closest_pair_across_without_hydrogen": {"atoms": "S–O", "angstrom": 2.62}, "hydrogens_on_no_anion": 0, "oxygens_with_two_or_more_hydrogens": 0, "quench_ps": 14.4, "structure_from_learned_potential": {"lattice_angstrom": [[10.97, 0.0, 0.0], [-5.485, 9.5, 0.0], [0.0, 0.0, 25.46]], "sites_fractional": [["W", 0.1526, 0.6706, 0.0561], ["S", 0.8224, 0.3379, 0.9973], ["S", 0.8194, 0.3368, 0.1185], ["W", 0.3192, 0.0059, 0.0564], ["S", 0.9843, 0.6709, 0.9958], ["S", 0.9877, 0.6715, 0.1182], ["W", 0.1532, 0.1704, 0.0582], ["S", 0.8193, 0.8368, 0.9961], ["S", 0.8189, 0.8373, 0.1194], ["W", 0.3195, 0.5041, 0.0572], ["S", 0.9868, 0.1708, 0.9962], ["S", 0.9855, 0.1697, 0.1197], ["W", 0.4871, 0.8376, 0.0557], ["S", 0.1526, 0.5029, 0.9954], ["S", 0.1533, 0.5061, 0.1185], ["W", 0.4859, 0.3374, 0.0579], ["S", 0.1503, 0.0037, 0.9962], ["S", 0.1536, 0.0038, 0.1192], ["W", 0.6518, 0.6719, 0.0578], ["S", 0.32, 0.3361, 0.9967], ["S", 0.3203, 0.3382, 0.1198], ["W", 0.8191, 0.0034, 0.0576], ["S", 0.4859, 0.669, 0.995], ["S", 0.4851, 0.6725, 0.1185], ["W", 0.6535, 0.1709, 0.0573], ["S", 0.3192, 0.8383, 0.9943], ["S", 0.3214, 0.84, 0.1157], ["W", 0.8196, 0.504, 0.0574], ["S", 0.4871, 0.1717, 0.9957], ["S", 0.4868, 0.1704, 0.1188], ["W", 0.9858, 0.8377, 0.0579], ["S", 0.6521, 0.5059, 0.9972], ["S", 0.6517, 0.5044, 0.1183], ["W", 0.9874, 0.3374, 0.0581], ["S", 0.6544, 0.0053, 0.995], ["S", 0.6511, 0.0036, 0.1185], ["O", 0.3148, 0.8115, 0.413], ["La", 0.8306, 0.5866, 0.8644], ["O", 0.2202, 0.7331, 0.2261], ["La", 0.9585, 0.8914, 0.3661], ["O", 0.0545, 0.7851, 0.4383], ["La", 0.4399, 0.5083, 0.7638], ["La", 0.0792, 0.1118, 0.8568], ["O", 0.8544, 0.562, 0.5645], ["O", 0.1392, 0.8266, 0.3421], ["O", 0.8442, 0.2359, 0.7181], ["La", 0.0746, 0.0944, 0.2524], ["O", 0.9635, 0.8496, 0.2394], ["O", 0.4097, 0.333, 0.5986], ["O", 0.1144, 0.6697, 0.875], ["O", 0.1527, 0.1251, 0.345], ["O", 0.5015, 0.0216, 0.6928], ["O", 0.3062, 0.4744, 0.6792], ["La", 0.7247, 0.3944, 0.7482], ["La", 0.0064, 0.1828, 0.436], ["O", 0.0321, 0.8399, 0.6583], ["La", 0.5016, 0.824, 0.3604], ["La", 0.3255, 0.9123, 0.8564], ["O", 0.7581, 0.2264, 0.6119], ["Be", 0.8693, 0.3216, 0.6632], ["O", 0.0366, 0.3835, 0.6415], ["O", 0.368, 0.0192, 0.5705], ["Be", 0.9409, 0.8025, 0.4731], ["La", 0.3821, 0.1083, 0.7417], ["La", 0.8209, 0.875, 0.63], ["La", 0.7486, 0.2092, 0.8765], ["La", 0.9984, 0.6784, 0.2738], ["O", 0.4391, 0.7923, 0.534], ["La", 0.2581, 0.8893, 0.4945], ["La", 0.0788, 0.2231, 0.7114], ["La", 0.6616, 0.533, 0.3928], ["Be", 0.9261, 0.4512, 0.371], ["O", 0.9134, 0.8472, 0.8459], ["N", 0.7992, 0.4954, 0.2234], ["O", 0.4992, 0.7436, 0.7709], ["O", 0.8431, 0.0839, 0.8334], ["O", 0.1421, 0.5968, 0.7031], ["N", 0.2901, 0.3677, 0.8694], ["N", 0.1522, 0.639, 0.5235], ["O", 0.8689, 0.955, 0.7223], ["Be", 0.1852, 0.5095, 0.6619], ["La", 0.0153, 0.8527, 0.7502], ["Be", 0.1418, 0.7406, 0.3955], ["La", 0.7223, 0.7739, 0.2568], ["O", 0.1483, 0.0984, 0.7777], ["O", 0.9786, 0.4298, 0.3153], ["O", 0.6937, 0.6796, 0.5719], ["O", 0.2768, 0.6522, 0.618], ["La", 0.3204, 0.5714, 0.2351], ["O", 0.8739, 0.3996, 0.8291], ["O", 0.3885, 0.512, 0.5185], ["O", 0.5282, 0.653, 0.4106], ["Be", 0.8265, 0.6844, 0.5424], ["N", 0.2486, 0.8659, 0.772], ["O", 0.6165, 0.3302, 0.5081], ["La", 0.4578, 0.5819, 0.6035], ["La", 0.4655, 0.9775, 0.2315], ["La", 0.4727, 0.2909, 0.8772], ["La", 0.7833, 0.1852, 0.3035], ["O", 0.3925, 0.1132, 0.4428], ["N", 0.988, 0.8525, 0.539], ["N", 0.9147, 0.9416, 0.4519], ["N", 0.5395, 0.1396, 0.8246], ["La", 0.0353, 0.641, 0.6247], ["Be", 0.3942, 0.3126, 0.6613], ["La", 0.957, 0.2301, 0.5682], ["N", 0.3343, 0.1041, 0.2514], ["O", 0.8387, 0.454, 0.6674], ["N", 0.8486, 0.0082, 0.2993], ["La", 0.3661, 0.2996, 0.4999], ["Be", 0.2895, 0.6918, 0.5591], ["La", 0.3743, 0.7798, 0.708], ["La", 0.3065, 0.376, 0.3389], ["O", 0.5012, 0.532, 0.2562], ["O", 0.7745, 0.3687, 0.3914], ["O", 0.5299, 0.0357, 0.3253], ["N", 0.0713, 0.5602, 0.3997], ["O", 0.1885, 0.3357, 0.2587], ["O", 0.2779, 0.5824, 0.3278], ["Be", 0.1258, 0.5292, 0.3452], ["O", 0.6943, 0.3788, 0.9078], ["O", 0.6527, 0.9793, 0.429], ["O", 0.9067, 0.6204, 0.7762], ["O", 0.6129, 0.48, 0.8177], ["O", 0.185, 0.4019, 0.7783], ["La", 0.9312, 0.5256, 0.4813], ["La", 0.5624, 0.9919, 0.6015], ["N", 0.1178, 0.1574, 0.5167], ["O", 0.8947, 0.2836, 0.4821], ["La", 0.7115, 0.008, 0.7553], ["O", 0.2611, 0.0665, 0.8797], ["La", 0.6556, 0.3754, 0.6008], ["La", 0.0862, 0.5422, 0.7895], ["O", 0.2613, 0.1724, 0.6793], ["O", 0.2385, 0.3592, 0.4255], ["La", 0.6715, 0.8207, 0.4887], ["O", 0.4914, 0.3284, 0.3405], ["O", 0.7592, 0.9896, 0.5586], ["N", 0.7921, 0.6744, 0.3278], ["O", 0.0056, 0.1055, 0.6287], ["O", 0.6602, 0.1915, 0.2357], ["O", 0.5112, 0.8022, 0.2616], ["O", 0.7905, 0.6547, 0.4744], ["La", 0.3376, 0.06, 0.3538], ["La", 0.2868, 0.587, 0.4558], ["La", 0.1779, 0.0483, 0.6013], ["La", 0.6403, 0.1815, 0.452], ["N", 0.528, 0.3781, 0.7014], ["La", 0.5489, 0.3492, 0.25], ["O", 0.5844, 0.8193, 0.6515], ["Be", 0.0057, 0.9914, 0.5081], ["H", 0.1916, 0.7339, 0.1902], ["H", 0.8072, 0.4132, 0.2087], ["H", 0.8092, 0.5549, 0.1913], ["H", 0.2853, 0.063, 0.2161], ["H", 0.1127, 0.6204, 0.9066], ["H", 0.3071, 0.4332, 0.9004], ["H", 0.2422, 0.3956, 0.8406], ["H", 0.8344, 0.8631, 0.8429]]}, "structure_after_r2scan": {"lattice_angstrom": [[10.97, 0.0, 0.0], [-5.485, 9.5, 0.0], [0.0, 0.0, 25.46]], "sites_fractional": [["W", 0.1521, 0.6871, 0.0555], ["S", 0.8221, 0.3549, 0.9949], ["S", 0.8187, 0.3525, 0.1184], ["W", 0.3162, 0.0228, 0.0559], ["S", 0.9835, 0.6876, 0.9949], ["S", 0.9864, 0.6879, 0.1174], ["W", 0.1514, 0.1849, 0.0571], ["S", 0.8192, 0.8542, 0.9948], ["S", 0.8188, 0.8549, 0.1187], ["W", 0.3204, 0.5216, 0.0563], ["S", 0.9861, 0.1873, 0.9947], ["S", 0.9851, 0.1858, 0.119], ["W", 0.4865, 0.853, 0.0551], ["S", 0.1517, 0.5187, 0.9948], ["S", 0.1524, 0.521, 0.1176], ["W", 0.4866, 0.355, 0.0565], ["S", 0.1496, 0.0203, 0.9944], ["S", 0.1517, 0.0204, 0.1193], ["W", 0.6505, 0.6902, 0.0567], ["S", 0.3184, 0.3524, 0.9958], ["S", 0.3194, 0.3541, 0.1185], ["W", 0.8198, 0.0205, 0.0565], ["S", 0.4849, 0.6861, 0.9936], ["S", 0.4844, 0.6888, 0.1184], ["W", 0.6554, 0.1894, 0.0559], ["S", 0.3186, 0.8556, 0.9941], ["S", 0.3203, 0.8567, 0.1156], ["W", 0.8185, 0.518, 0.0564], ["S", 0.4861, 0.1876, 0.9951], ["S", 0.4871, 0.1879, 0.1177], ["W", 0.9859, 0.8561, 0.0569], ["S", 0.653, 0.5242, 0.9954], ["S", 0.6519, 0.5227, 0.1175], ["W", 0.9843, 0.3524, 0.0571], ["S", 0.654, 0.0216, 0.994], ["S", 0.6517, 0.0204, 0.1174], ["O", 0.3135, 0.8083, 0.4094], ["La", 0.8358, 0.5955, 0.8627], ["O", 0.2158, 0.7225, 0.2257], ["La", 0.95, 0.8817, 0.3674], ["O", 0.0568, 0.7802, 0.4397], ["La", 0.4322, 0.4963, 0.7666], ["La", 0.0893, 0.1428, 0.8488], ["O", 0.8571, 0.5596, 0.5634], ["O", 0.1289, 0.8189, 0.342], ["O", 0.8403, 0.2336, 0.717], ["La", 0.0723, 0.0778, 0.2527], ["O", 0.9606, 0.83, 0.237], ["O", 0.4118, 0.3313, 0.5985], ["O", 0.1106, 0.6713, 0.8773], ["O", 0.1494, 0.1129, 0.3437], ["O", 0.5038, 0.0193, 0.6945], ["O", 0.2984, 0.4679, 0.683], ["La", 0.7291, 0.3978, 0.7471], ["La", 0.0118, 0.1773, 0.4368], ["O", 0.0353, 0.8378, 0.6576], ["La", 0.5044, 0.8112, 0.3589], ["La", 0.3179, 0.9168, 0.8577], ["O", 0.755, 0.2231, 0.6109], ["Be", 0.8665, 0.319, 0.6619], ["O", 0.0346, 0.3813, 0.6406], ["O", 0.3776, 0.0297, 0.5675], ["Be", 0.9422, 0.7962, 0.4734], ["La", 0.3877, 0.1117, 0.7415], ["La", 0.8212, 0.8688, 0.6307], ["La", 0.7492, 0.2093, 0.8766], ["La", 0.9911, 0.6588, 0.278], ["O", 0.4353, 0.7944, 0.5336], ["La", 0.2677, 0.887, 0.4934], ["La", 0.0779, 0.2224, 0.7084], ["La", 0.6567, 0.5161, 0.396], ["Be", 0.9238, 0.4367, 0.3693], ["O", 0.9256, 0.8601, 0.8455], ["N", 0.7864, 0.4906, 0.2206], ["O", 0.4807, 0.7223, 0.7742], ["O", 0.8401, 0.0835, 0.8338], ["O", 0.1397, 0.5911, 0.7051], ["N", 0.3165, 0.4017, 0.8708], ["N", 0.1516, 0.6298, 0.5234], ["O", 0.8746, 0.9604, 0.7225], ["Be", 0.1826, 0.5068, 0.6628], ["La", 0.0204, 0.8565, 0.7501], ["Be", 0.1392, 0.734, 0.395], ["La", 0.7188, 0.7483, 0.2569], ["O", 0.1624, 0.1041, 0.7753], ["O", 0.979, 0.4173, 0.3134], ["O", 0.6914, 0.6682, 0.5738], ["O", 0.2776, 0.6496, 0.6188], ["La", 0.3154, 0.5571, 0.2347], ["O", 0.8725, 0.4024, 0.8305], ["O", 0.3967, 0.5158, 0.5191], ["O", 0.5313, 0.6451, 0.4109], ["Be", 0.8228, 0.6766, 0.5422], ["N", 0.2522, 0.8674, 0.7743], ["O", 0.6229, 0.3352, 0.5034], ["La", 0.4576, 0.5769, 0.6061], ["La", 0.4699, 0.9639, 0.2317], ["La", 0.4784, 0.2976, 0.878], ["La", 0.7811, 0.1699, 0.3059], ["O", 0.3947, 0.109, 0.4433], ["N", 0.9798, 0.8467, 0.5396], ["N", 0.9166, 0.9348, 0.4545], ["N", 0.5423, 0.1416, 0.8286], ["La", 0.0362, 0.6368, 0.6239], ["Be", 0.3978, 0.3092, 0.6607], ["La", 0.9516, 0.2229, 0.568], ["N", 0.3308, 0.0869, 0.2479], ["O", 0.8371, 0.4519, 0.6658], ["N", 0.8412, 0.9885, 0.2986], ["La", 0.3733, 0.2979, 0.4995], ["Be", 0.2893, 0.6868, 0.5593], ["La", 0.3737, 0.776, 0.7103], ["La", 0.3051, 0.3624, 0.3383], ["O", 0.495, 0.5126, 0.2544], ["O", 0.7723, 0.3466, 0.3879], ["O", 0.5256, 0.0195, 0.3222], ["N", 0.0678, 0.5542, 0.3967], ["O", 0.1855, 0.3196, 0.257], ["O", 0.2766, 0.5691, 0.327], ["Be", 0.1249, 0.5186, 0.3439], ["O", 0.6975, 0.3876, 0.9127], ["O", 0.6536, 0.97, 0.4266], ["O", 0.911, 0.6229, 0.7763], ["O", 0.6166, 0.48, 0.8175], ["O", 0.155, 0.368, 0.787], ["La", 0.9326, 0.5207, 0.4803], ["La", 0.5605, 0.9872, 0.6027], ["N", 0.1212, 0.1541, 0.5167], ["O", 0.8976, 0.2773, 0.4811], ["La", 0.7127, 0.0089, 0.7538], ["O", 0.2624, 0.0824, 0.8811], ["La", 0.6568, 0.3749, 0.5986], ["La", 0.0891, 0.5392, 0.7918], ["O", 0.2652, 0.1699, 0.678], ["O", 0.2451, 0.3535, 0.426], ["La", 0.6676, 0.8107, 0.4899], ["O", 0.4886, 0.3136, 0.3409], ["O", 0.7539, 0.9828, 0.559], ["N", 0.7906, 0.6588, 0.3301], ["O", 0.0058, 0.1001, 0.6272], ["O", 0.6629, 0.1832, 0.2354], ["O", 0.5085, 0.7836, 0.259], ["O", 0.7912, 0.6516, 0.4747], ["La", 0.3356, 0.0443, 0.356], ["La", 0.2878, 0.5789, 0.4557], ["La", 0.1829, 0.049, 0.6009], ["La", 0.6436, 0.1722, 0.453], ["N", 0.5285, 0.3786, 0.7018], ["La", 0.5396, 0.3257, 0.2511], ["O", 0.5859, 0.8158, 0.6543], ["Be", 0.0107, 0.99, 0.509], ["H", 0.1792, 0.7282, 0.1919], ["H", 0.7997, 0.406, 0.214], ["H", 0.823, 0.5507, 0.1878], ["H", 0.2525, 0.9943, 0.2316], ["H", 0.1124, 0.6239, 0.909], ["H", 0.3617, 0.473, 0.9006], ["H", 0.2538, 0.4305, 0.8509], ["H", 0.8503, 0.8823, 0.8438]]}, "definitions": "The barrier for holes is the channel's valence edge less the insulator's, and that for electrons is the insulator's conduction edge less the channel's. By our own rule, the glass's valence edge passes over one filled level for every 20 anions, which in oxides usually puts it 0.2 to 0.7 eV under the highest, and with nitrogen can put it further. Its conduction edge passes over up to as many empty levels that are spread over fewer than ten atoms.", "notes_on_the_results": {"why_null": "Most of this design's stacks have no gap, so charge can cross their interfaces and pin the line-up. The mean barriers are left null, as are those of each stack with no gap."}, "run_times": ["r²SCAN and HSE06 on the channel in our DFT code, 2 runs (3 to 12 atoms): 22 to 28 s each on 16 vCPUs (AMD EPYC, Intel Xeon).", "melt, quench and vibrations of the glass with PET-MAD, 6 runs (100 atoms): 1,671 to 2,107 s each on 4 vCPUs (AMD EPYC).", "r²SCAN relaxation of the glass in our DFT code, 6 runs (100 atoms): 109 to 633 s each on 16 vCPUs (AMD EPYC).", "levels of the glass in our DFT code, once with HSE06 and twice with dielectric-dependent PBE0, 6 runs (100 atoms): 277 to 577 s each on 16 vCPUs (AMD EPYC).", "melt and quench of the film with PET-MAD, 16 runs (123 atoms): 926 to 7,064 s each on 4 vCPUs (AMD EPYC, Intel Xeon).", "relaxation of the sheet on the film with PET-MAD and D3, 16 runs (159 atoms): 321 to 2,666 s each on 4 vCPUs (AMD EPYC, Intel Xeon).", "r²SCAN+rVV10 relaxation of the stack in our DFT code, 16 runs (159 atoms): 98 to 328 s each on 16 vCPUs (AMD EPYC, Intel Xeon)."]}